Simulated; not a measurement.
{"formula": "NaTbO2", "space_group": "I4_1/amd", "property": "effective masses", "method": {"name": "r²SCAN without spin–orbit coupling or phonons, as the bare bands' conductivity masses, averaged over each edge's carriers at 300 K", "program": "Our DFT code and BoltzTraP2 26.3.1", "known_error": "We have no test with 4f electrons in the core, and in our tests against HSE06 with spin–orbit coupling, r²SCAN's mean masses were 8% off for the electrons of 12 semiconductors and 13% off for the holes of nine, which were mostly too light."}, "notes": ["A carrier's mass is the harmonic mean over directions.", "The distance to the next band is the least at one k-point, among the states within 0.1 eV of the edge.", "Real 4f levels, which are left out, can lie within the gap, and then take the place of a band edge.", "Values are capped at 50 mₑ. A heavier mass is only rough, and the interpolation's noise can make it far too light.", "Coordinates of k are in the reciprocal axes of the conventional cell.", "The remaining notes are on the crystal's structure and ground state.", "Tb is calculated as trivalent, with its 4f electrons held in the core, so their moment and levels are left out. Its PAW file is pslibrary's, regenerated with an added f projector that was set by agreement with VASP.", "Tb's filled 4f level can really lie above the anions' bands, and narrow the gap greatly.", "The gap in r²SCAN is usually too narrow, unless a real 4f level lies inside it."], "caution": "The crystal's structure or ground state is in some doubt; see the notes after the results.", "values": {"electron_mass_mₑ": 0.4, "electron_masses_by_direction_mₑ": {"in the ab plane": 0.46, "along c": 0.33}, "electron_density_of_states_mass_mₑ": 0.41, "effective_density_of_conduction_states_at_300_K_per_cm3": 6.7e+18, "conduction_bottom_at": "Γ", "distance_to_the_next_conduction_band_eV": 0.06, "hole_mass_mₑ": 0.94, "hole_masses_by_direction_mₑ": {"in the ab plane": 0.63, "along c": "over 50"}, "hole_density_of_states_mass_mₑ": 7.9, "effective_density_of_valence_states_at_300_K_per_cm3": 5.6e+20, "valence_top_at": "zone-boundary point k = (0, 0, 1)", "distance_to_the_next_valence_band_eV": 0.0}, "structure": {"origin_choice": 2, "cell": {"a": 4.612, "c": 10.349}, "sites": [["Na", "4a", 0, 0.75, 0.125], ["Tb", "4b", 0, 0.25, 0.375], ["O", "8e", 0, 0.25, 0.1529]], "relaxed_in": "r²SCAN", "starting_structure": "a calculated one from the Materials Project"}, "ground_state": {"method": "r²SCAN", "program": "our DFT code", "energy_above_hull_meV_per_atom": 0, "magnetic_order_without_4f_moments": "none"}, "notes_on_the_results": {"notes": ["Holes, whose edge lies at the zone-boundary point k = (0, 0, 1): 0.63 mₑ in the ab plane and over 88 along c, with a harmonic mean of 0.94. Their density-of-states mass, with all bands and valleys, is 7.93 mₑ. Two bands meet at the edge.", "The remaining notes are on the crystal's structure and ground state.", "Only estimates put some other structures of this formula higher, so one may still be lower. They rest on stored DFT results in VASP's r²SCAN, shifted by a fit to the scale of our DFT code's r²SCAN. Only the shift depends on structures that a learned potential relaxed."]}, "run_times": {"this_property": ["Our DFT code, r²SCAN single point with band energies, 4 runs (8 atoms, 75 k-points): from 5 s (bands at 1 k-point) to 15 s (bands at 244 k-points) on 4 vCPUs (AMD EPYC), summing to 37 s.", "Our DFT code, r²SCAN single point with band energies, 3 runs (8 atoms, 75 k-points): from 5 s (bands at 320 k-points) to 8 s (bands at 276 k-points) on 16 vCPUs (AMD EPYC), summing to 20 s.", "BoltzTraP2, band interpolation and Boltzmann transport (8 atoms, 7 bands, 803 irreducible k-points): 50 s on 4 vCPUs (AMD EPYC).", "Together these used 11 vCPU-minutes."]}}